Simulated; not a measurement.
{"material": "amorphous SiO₂/largely crystalline HfO₂ with an oxide layer of 75% Pm and 25% Lu", "family": "dipole layers between amorphous silica and largely crystalline hafnia", "design": {"dopant": "Pm", "codopant": "Lu", "share": 25}, "added_cations_1e14_per_cm2": {"Lu": 1.81, "Pm": 5.44}, "method": "Learned potentials made this structure. NEP89 quenched the two films, and PET-MAD relaxed them, and then, with every mass set to 25 u, melted the middle of the stack at 5000 K, held it at 3200 K for 4.5 ps, cooled it to 1400 K in 9 ps and then to 100 K, and relaxed it. r²SCAN in our DFT code at 500 eV (PAW, Γ point, dipole correction) then relaxed it for up to 12 steps, towards 0.12 eV/Å. Atoms tagged 0 stayed where the potentials put them, and those tagged 2 moved as one body. The undoped stacks' and crystalline oxides' values were calculated beforehand in our DFT code, with the same PAW files. A threshold shift is the vacuum step of a blank, which is the same stack with a layer of HfO₂, less this stack's. The learned potential is poor for open 4f shells, so it melted La in place of Pm, and only the DFT relaxation tells the two apart. There Pm is trivalent, with its 4f electrons held in the core, so their levels are left out of the gap.", "check_against_measurements": "This method missed its check: for six elements, differences between mean shifts were 0.32 V off, where 0.25 was allowed and predicting no change gives 0.44. That supports a large change's direction, and not its size. The other quantities are unchecked. No measured shift was compared for Lu. No measured shift was compared for Pm.", "limits": "There is no silicon channel, gate metal or fixed charge, and the layer was put at the interface by hand. The potentials have no explicit long-range electrostatics. PET-MAD's energies favour large dipoles more than r²SCAN's do, so it probably exaggerates differences between layers. The slab's free faces can set its gap. The melt's height is fixed by an assumed volume for each oxide, which the added thickness mostly repeats.", "note": "This is one small glass. Its step scatters from glass to glass by 0.6 to 1.2 V, depending on the layer, so only the mean of many is a prediction. A state's shares are as our DFT code divides it among the atoms, and another division would give other shares.", "caution": "Some of these results are doubtful; see the notes after them.", "zero_of_the_shifts": "The blank only adds HfO₂ to HfO₂, which should shift nothing, yet its vacuum step lies 0.26 ± 0.05 V from that of the stack with no layer, for an unknown cause. So the zero of these shifts is unsure by about that much, and those from the blank were mostly more negative than the measured ones.", "threshold_shift_of_all_cells_V": {"mean": -0.465, "standard_error": 0.071, "cells": 128, "mean_from_the_stack_with_no_layer": -0.201}, "r2SCAN": {"vacuum_step_hafnia_less_silica_eV": -1.284, "slab_gap_eV": 4.075, "highest_filled_state_shares": {"O": 0.95, "Si": 0.02, "Hf": 0.01, "Pm": 0.02, "Lu": 0.01}, "lowest_empty_state_shares": {"O": 0.46, "Si": 0.0, "Hf": 0.49, "Pm": 0.04, "Lu": 0.01}, "threshold_shift_V": -0.266, "largest_force_left_eV_per_angstrom": 0.081, "dopants": {"Lu": {"effective_coordination_number": 5.16, "oxygen_bond_angstrom": 2.189, "share_of_its_oxygens_on_Si": 0.64, "share_of_its_oxygens_on_Hf": 0.36}, "Pm": {"effective_coordination_number": 5.14, "oxygen_bond_angstrom": 2.36, "share_of_its_oxygens_on_Si": 0.5, "share_of_its_oxygens_on_Hf": 0.5}}, "Si_O_Si_bridges": 41, "oxygens_on_one_Si": 14, "O_O_bonds": 0}, "structure_from_the_learned_potentials": {"cell_angstrom": [10.5, 10.5, 29.0], "elements": "O O Si O O O O O O O Si O O O Si Si O O Si Si O O Si Si O O Si O Si Si O Si Si Si Si Si O Si Si O Si O Si O O O O O Si O O O O O O Si O O O O O O O Si O O Si O O O O O Hf O O Hf O O O O O Hf Hf Hf O Hf O O O O Hf O O O Hf O O Hf Hf O O O O O O O Hf O O O Hf Hf Hf O O O O O O O O Hf O O O Hf Hf Hf O Hf O Hf O O Hf O O O O Hf Hf Hf O O Pm Lu Pm Pm O O O O O O Pm O O Lu O Pm O O O Pm", "tags": "01011101001011010000100101111100011100000000010100001111011111011111100021121221221111222221221111221121121221112112212122112112122221121122122111111111111111111111", "positions_angstrom": [[8.918, 8.432, 8.2], [2.296, 8.034, 11.735], [9.775, 1.052, 6.966], [8.056, 10.171, 9.915], [9.167, 7.926, 10.746], [5.862, 0.605, 10.997], [4.837, 8.443, 7.798], [7.904, 6.198, 14.012], [6.283, 1.078, 8.414], [0.777, 1.049, 6.379], [5.464, 5.6, 11.012], [5.702, 6.305, 5.37], [2.365, 0.234, 11.822], [4.961, 6.6, 9.829], [7.134, 6.383, 6.242], [3.076, 9.353, 11.322], [3.78, 4.45, 5.115], [2.109, 9.531, 5.254], [1.842, 8.138, 6.096], [5.511, 2.351, 7.768], [6.805, 10.082, 13.324], [2.535, 3.349, 7.068], [4.111, 5.93, 5.766], [8.044, 3.848, 10.272], [6.579, 3.515, 7.546], [0.313, 9.769, 9.918], [0.589, 0.896, 9.699], [1.652, 5.375, 12.002], [6.285, 5.945, 13.923], [9.269, 9.092, 9.676], [4.159, 5.885, 7.389], [8.142, 3.76, 7.268], [2.794, 3.078, 8.638], [1.537, 1.557, 12.233], [2.569, 4.359, 11.232], [9.191, 5.898, 15.048], [8.94, 2.442, 6.667], [2.239, 0.499, 5.952], [9.228, 8.556, 6.61], [8.087, 7.658, 5.84], [5.133, 6.892, 8.233], [8.111, 5.044, 6.242], [3.501, 2.99, 5.804], [4.367, 2.756, 8.837], [4.866, 2.257, 6.294], [0.329, 1.629, 11.139], [2.849, 6.98, 5.447], [6.594, 4.628, 10.454], [3.508, 9.333, 8.127], [3.264, 0.193, 7.233], [6.653, 6.576, 7.784], [2.259, 8.384, 7.664], [5.853, 6.406, 12.375], [8.925, 6.658, 16.435], [2.562, 2.867, 11.955], [5.506, 0.063, 12.474], [0.204, 7.961, 6.152], [2.362, 4.274, 9.633], [7.712, 2.264, 10.344], [4.195, 2.479, 15.658], [4.473, 9.297, 12.242], [1.155, 1.644, 13.77], [8.663, 4.085, 8.778], [7.012, 0.884, 9.896], [3.432, 9.57, 9.728], [9.307, 4.286, 15.139], [7.565, 0.238, 14.65], [1.888, 1.744, 9.109], [9.038, 4.406, 11.368], [9.102, 10.183, 6.357], [2.8, 1.732, 5.022], [9.939, 0.973, 8.586], [10.336, 8.051, 23.552], [5.017, 10.422, 20.387], [6.754, 10.464, 18.489], [6.835, 2.803, 23.554], [1.58, 7.916, 20.254], [1.588, 4.096, 23.926], [3.336, 1.328, 22.165], [5.031, 5.138, 20.11], [10.334, 9.303, 21.968], [3.336, 2.802, 23.552], [5.099, 1.21, 18.86], [10.352, 9.177, 19.856], [1.671, 10.465, 20.13], [8.627, 6.502, 18.456], [8.586, 1.658, 23.978], [3.336, 6.579, 22.167], [6.837, 6.578, 22.166], [8.584, 9.346, 23.926], [8.586, 5.466, 22.454], [1.619, 0.162, 16.434], [10.337, 6.58, 22.163], [1.585, 1.656, 23.977], [1.684, 1.076, 18.24], [5.044, 2.653, 20.254], [10.458, 6.681, 14.357], [10.326, 3.922, 19.907], [3.336, 8.052, 23.554], [5.085, 1.656, 23.978], [8.706, 7.907, 20.007], [7.054, 5.114, 18.118], [10.335, 1.329, 22.166], [6.35, 0.582, 15.706], [0.045, 7.868, 18.176], [5.086, 6.906, 23.978], [2.832, 3.674, 16.512], [6.835, 9.302, 21.97], [10.335, 4.053, 21.972], [5.08, 7.967, 19.796], [6.879, 8.955, 19.839], [8.42, 1.157, 18.559], [6.837, 8.051, 23.553], [5.976, 4.327, 14.026], [2.899, 4.633, 14.766], [5.082, 4.097, 23.927], [8.582, 4.098, 23.928], [1.38, 2.706, 19.613], [6.836, 1.329, 22.166], [8.893, 2.019, 16.875], [8.588, 6.906, 23.978], [5.086, 0.216, 22.453], [8.513, 5.217, 20.289], [8.695, 2.72, 19.783], [3.335, 4.052, 21.968], [3.36, 3.843, 19.843], [6.786, 3.953, 19.782], [1.584, 0.216, 22.451], [1.68, 5.185, 20.35], [5.085, 5.466, 22.454], [5.085, 9.346, 23.927], [8.584, 0.217, 22.453], [6.835, 4.051, 21.97], [3.497, 2.469, 18.231], [3.348, 9.033, 19.803], [1.584, 9.347, 23.924], [10.411, 5.259, 18.419], [8.6, 10.42, 20.332], [3.336, 9.301, 21.969], [10.336, 2.802, 23.554], [1.551, 6.56, 18.787], [1.585, 5.466, 22.454], [1.584, 6.906, 23.978], [6.611, 2.485, 18.263], [5.15, 6.678, 17.748], [10.152, 2.331, 15.177], [3.03, 6.886, 13.635], [3.693, 10.446, 15.439], [1.186, 2.705, 16.777], [8.192, 1.724, 14.294], [3.558, 10.44, 18.212], [7.066, 7.795, 18.138], [3.026, 5.049, 18.057], [4.668, 1.154, 13.342], [6.954, 2.963, 15.889], [5.337, 6.705, 14.99], [10.263, 0.168, 18.384], [4.183, 3.224, 13.63], [2.477, 8.571, 14.934], [9.981, 6.335, 11.967], [4.164, 4.717, 11.584], [3.029, 7.756, 18.119], [8.827, 9.848, 15.156], [0.183, 8.794, 15.888]]}, "structure_after_r2SCAN": {"cell_angstrom": [10.5, 10.5, 29.0], "elements": "O O Si O O O O O O O Si O O O Si Si O O Si Si O O Si Si O O Si O Si Si O Si Si Si Si Si O Si Si O Si O Si O O O O O Si O O O O O O Si O O O O O O O Si O O Si O O O O O Hf O O Hf O O O O O Hf Hf Hf O Hf O O O O Hf O O O Hf O O Hf Hf O O O O O O O Hf O O O Hf Hf Hf O O O O O O O O Hf O O O Hf Hf Hf O Hf O Hf O O Hf O O O O Hf Hf Hf O O Pm Lu Pm Pm O O O O O O Pm O O Lu O Pm O O O Pm", "tags": "01011101001011010000100101111100011100000000010100001111011111011111100021121221221111222221221111221121121221112112212122112112122221121122122111111111111111111111", "positions_angstrom": [[8.918, 8.432, 8.2], [2.303, 7.932, 11.652], [9.775, 1.052, 6.966], [8.088, 10.206, 9.919], [9.199, 7.932, 10.739], [5.846, 0.603, 10.951], [4.837, 8.443, 7.798], [7.832, 6.3, 13.914], [6.283, 1.078, 8.414], [0.777, 1.049, 6.379], [5.505, 5.609, 10.996], [5.702, 6.305, 5.37], [2.373, 0.126, 11.801], [4.97, 6.595, 9.826], [7.134, 6.383, 6.242], [3.086, 9.264, 11.282], [3.78, 4.45, 5.115], [2.109, 9.531, 5.254], [1.842, 8.138, 6.096], [5.511, 2.351, 7.768], [6.873, 10.025, 13.18], [2.535, 3.349, 7.068], [4.111, 5.93, 5.766], [8.14, 3.883, 10.305], [6.579, 3.515, 7.546], [0.343, 9.753, 9.868], [0.609, 0.878, 9.67], [1.84, 5.329, 11.999], [6.259, 5.928, 13.898], [9.278, 9.098, 9.674], [4.159, 5.885, 7.389], [8.142, 3.76, 7.268], [2.794, 3.078, 8.638], [1.629, 1.504, 12.149], [2.677, 4.296, 11.171], [9.211, 5.974, 14.763], [8.94, 2.442, 6.667], [2.239, 0.499, 5.952], [9.228, 8.556, 6.61], [8.087, 7.658, 5.84], [5.133, 6.892, 8.233], [8.111, 5.044, 6.242], [3.501, 2.99, 5.804], [4.367, 2.756, 8.837], [4.866, 2.257, 6.294], [0.369, 1.591, 11.122], [2.849, 6.98, 5.447], [6.75, 4.75, 10.539], [3.508, 9.333, 8.127], [3.264, 0.193, 7.233], [6.653, 6.576, 7.784], [2.259, 8.384, 7.664], [5.653, 6.425, 12.411], [9.16, 6.791, 16.147], [2.673, 2.774, 11.802], [5.528, -0.035, 12.396], [0.204, 7.961, 6.152], [2.345, 4.297, 9.593], [7.701, 2.313, 10.374], [4.37, 2.507, 15.504], [4.508, 9.185, 12.158], [1.334, 1.657, 13.692], [8.663, 4.085, 8.778], [7.034, 0.916, 9.894], [3.432, 9.557, 9.713], [9.312, 4.369, 14.897], [7.699, 0.238, 14.44], [1.906, 1.734, 9.094], [9.231, 4.444, 11.31], [9.102, 10.183, 6.357], [2.8, 1.732, 5.022], [9.939, 0.973, 8.586], [10.473, 8.144, 23.213], [5.102, 10.541, 20.039], [6.896, 10.543, 18.196], [6.973, 2.896, 23.216], [1.724, 8.006, 19.942], [1.726, 4.189, 23.587], [3.473, 1.421, 21.826], [5.167, 5.242, 19.74], [10.471, 9.395, 21.63], [3.473, 2.894, 23.214], [5.226, 1.294, 18.496], [10.503, 9.272, 19.52], [1.847, 10.551, 19.789], [8.74, 6.575, 18.128], [8.723, 1.75, 23.64], [3.473, 6.672, 21.828], [6.974, 6.671, 21.827], [8.722, 9.439, 23.588], [8.723, 5.558, 22.115], [1.631, 0.151, 16.168], [10.474, 6.673, 21.824], [1.722, 1.748, 23.638], [1.788, 1.147, 17.913], [5.199, 2.749, 19.906], [10.447, 6.721, 13.977], [10.46, 4.026, 19.572], [3.473, 8.145, 23.215], [5.223, 1.748, 23.639], [8.882, 7.991, 19.654], [7.194, 5.17, 17.777], [10.472, 1.422, 21.827], [6.531, 0.654, 15.516], [0.256, 8.021, 17.822], [5.224, 6.998, 23.64], [2.981, 3.725, 16.249], [6.972, 9.394, 21.631], [10.472, 4.146, 21.633], [5.237, 8.063, 19.547], [7.044, 9.03, 19.507], [8.546, 1.25, 18.269], [6.974, 8.143, 23.214], [6.078, 4.295, 13.913], [3.034, 4.615, 14.48], [5.219, 4.189, 23.588], [8.72, 4.191, 23.59], [1.482, 2.796, 19.308], [6.973, 1.422, 21.828], [9.04, 2.122, 16.608], [8.725, 6.998, 23.64], [5.223, 0.308, 22.115], [8.638, 5.318, 19.954], [8.816, 2.822, 19.482], [3.473, 4.145, 21.63], [3.48, 3.912, 19.528], [6.932, 4.014, 19.445], [1.722, 0.309, 22.112], [1.812, 5.28, 20.021], [5.223, 5.559, 22.115], [5.222, 9.439, 23.588], [8.722, 0.31, 22.115], [6.973, 4.144, 21.632], [3.578, 2.523, 17.981], [3.504, 9.124, 19.466], [1.721, 9.439, 23.586], [10.557, 5.376, 18.101], [8.728, 10.492, 20.02], [3.473, 9.393, 21.63], [10.473, 2.895, 23.216], [1.702, 6.675, 18.466], [1.722, 5.559, 22.115], [1.722, 6.998, 23.64], [6.745, 2.563, 17.928], [5.276, 6.659, 17.664], [10.238, 2.435, 14.915], [3.185, 6.818, 13.5], [3.651, 10.38, 15.272], [1.325, 2.759, 16.489], [8.319, 1.72, 14.03], [3.712, 10.505, 17.795], [7.174, 7.844, 17.84], [3.182, 5.12, 17.75], [4.656, 1.007, 13.291], [7.082, 2.919, 15.616], [5.298, 6.604, 15.01], [10.382, 0.307, 18.138], [4.322, 3.13, 13.452], [2.525, 8.493, 14.74], [10.296, 6.352, 11.714], [4.287, 4.571, 11.441], [3.237, 7.811, 17.846], [8.956, 9.846, 14.922], [0.27, 8.76, 15.558]]}, "notes_on_the_results": {"known_limit": "Where our DFT code holds a lanthanide's 4f shell in the core, it uses pslibrary's PAW files with an added f projector. That projector was set by agreement with VASP, so a repeat in VASP isn't wholly independent. "}, "run_times": ["melt and quench of 2 cells with the learned potential PET-MAD, 64 runs (164 atoms): 3,929 to 6,379 s each on 4 vCPUs (AMD EPYC).", "r²SCAN relaxation in our DFT code, 128 runs (164 atoms): 197 to 1,053 s each on 16 vCPUs (AMD EPYC, Intel Xeon).", "HSE06 single point in our DFT code, 4 runs (164 atoms): 778 to 956 s each on 16 vCPUs (AMD EPYC, Intel Xeon)."]}